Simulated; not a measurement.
{"formula": "HfSnS3", "space_group": "Pnma", "property": "point defect", "of": {"defect": "S vacancy", "site": ["S", "4c", 0.2691, 0.25, 0.2158]}, "method": {"name": "r²SCAN+rVV10 supercell at one k-point, searched from several starting structures in PBEsol, corrected for its size, and set against HSE06's band edges", "program": "VASP 6.6.1, with our DFT code for the band edges and the permittivity, and pydefect 0.10.1 for the correction", "known_error": "Seven anion vacancies' levels were 0.6 eV from measured ones on average; formation energies were 0.5 eV off for Schottky and Frenkel pairs, nearly all in halides, and a like calculation of neutral oxygen vacancies was 0.8 eV off."}, "notes": ["Charges from +2 to 0 were calculated, in a supercell of 60 atoms whose images lie 9.9 Å apart. There, at one mean-value k-point, away from Γ, VASP relaxed nine defect structures with PBEsol, and then, with r²SCAN+rVV10, the best at each charge that the defect held. A relaxation stops, often at its first step in the second functional, once it is predicted to gain under 4 meV more in the first or 8 meV in the second, and that gain is counted. One that runs out of steps may have up to 50 meV left. The size correction (after Kumagai and Oba) uses a static permittivity of 15 to 28 by axis. Of three sites it is on the one that is lowest at a charge of +2, by 0.19 and 0.42 eV in PBEsol. Its other charges were started only there, and on another site its levels may differ.", "The remaining notes are on the crystal's structure and ground state.", "The gap in r²SCAN+rVV10 is typically 20 to 30% too narrow, by our tests."], "caution": "Some of these results are doubtful; see the notes after them.", "values": {"host_band_gap_eV": 1.67, "stable_charges": [2, 1, 0], "further_charges_may_be_stable": true, "transition_levels": [{"charges": "+2/+1", "above_valence_band_eV": 0.68, "below_conduction_band_eV": 0.99}, {"charges": "+1/0", "above_valence_band_eV": 0.95, "below_conduction_band_eV": 0.72}], "formation_energy_with_fermi_level_at_valence_band_top_eV": {"+2": 0.17, "+1": 0.84, "0": 1.79}, "formation_energy_with_fermi_level_in_mid_gap_eV": 1.67, "growth_for_these_energies": {"favours_the_defect": "most", "chemical_potentials_from_elements_at_0_K_eV": {"S": -1.1}, "in_equilibrium_with": ["elemental Sn", "solid HfS₂ from the Materials Project"]}, "opposite_growth": {"chemical_potentials_from_elements_at_0_K_eV": {"S": -0.46}, "in_equilibrium_with": ["solid HfS₂ from the Materials Project", "solid SnS₂ from the Materials Project"], "adds_to_formation_energy_eV": 0.64}, "unpaired_electrons": {"+2": 0, "+1": 1, "0": 0}, "capture_of_a_carrier": {"charge_before": 0, "captures": "hole", "zero_phonon_line_eV": 0.95, "relaxation_energy_eV": 0.29, "mean_phonon_energy_meV": 21, "huang_rhys_factor": 13.8, "classical_barrier_to_nonradiative_capture_eV": 0.38, "emission_peak_if_radiative_eV": 0.66, "emission_width_at_300_K_eV": 0.3}}, "structure": {"cell": {"a": 9.232, "b": 3.694, "c": 13.888}, "sites": [["Hf", "4c", 0.1604, 0.25, 0.0498], ["Sn", "4c", 0.0439, 0.25, 0.6712], ["S", "4c", 0.0142, 0.25, 0.8933], ["S", "4c", 0.1723, 0.25, 0.4942], ["S", "4c", 0.2691, 0.25, 0.2158]], "relaxed_in": "r²SCAN+rVV10", "starting_structure": "a measured one from the Crystallography Open Database"}, "ground_state": {"method": "r²SCAN+rVV10", "program": "our DFT code", "energy_above_hull_meV_per_atom": 0, "magnetic_order": "none"}, "notes_on_the_results": {"notes": ["Aligned by the mean electrostatic potential, HSE06's valence-band top lies 0.20 eV below r²SCAN+rVV10's, and its conduction-band bottom 0.21 eV above r²SCAN+rVV10's, whose gap is 1.26 eV with the supercell's settings. These values leave out spin–orbit coupling, which hardly changes the ground state's gap. Unless it is said below, a deep level stays put while those edges move, so its depth changes by that edge's shift.", "At a charge of +2, its nearest Hf (at first 2.51 Å away) moves about 0.35 Å outwards, and its 2 nearest Sn (at first 2.60 Å away) move about 0.5 Å outwards. At a charge of +1, with one unpaired electron and 62% of the atoms' spin on two Sn, its nearest Hf (at first 2.51 Å away) moves about 0.3 Å outwards, and its 2 nearest Sn (at first 2.60 Å away) move about 0.05 Å inwards. At a charge of 0, its nearest Hf (at first 2.51 Å away) moves about 0.2 Å outwards, and its 2 nearest Sn (at first 2.60 Å away) move about 0.25 Å inwards.", "At a charge of 0 the defect can capture a hole from the valence-band top, which frees 0.95 eV. The atoms then move, by 5.9 amu^½ Å in mass-weighted distance, and give 0.29 eV to phonons, so the emission peaks at 0.66 eV. Of that relaxation, 0.12 eV is the correction for the cell's size, mostly for the ions' polarisation beyond it. The motion and its forces are only those within the cell. By the forces that set off that motion, the phonons' mean energy is 21 meV, and so the Huang–Rhys factor is 14. That makes the band 0.18 eV wide at half its height in the cold, and 0.30 eV at 300 K. The two states' parabolas cross 0.38 eV up, which is the classical barrier to capture without light. Any error in HSE06's gap passes into these energies. Stiff modes rule the phonons' mean energy, so the Huang–Rhys factor is a lower bound. In our tests in GaN, this method's emission peaks were 0.15 to 0.9 eV too low.", "No run was made at a negative charge, since the search stops where PBEsol shows no level of the defect's own for more electrons, so such a state isn't ruled out."]}, "run_times": {"this_property": ["Our DFT code, r²SCAN single point, 2 runs (20 atoms): 7 s (20 k-points) and 30 s (84 k-points) on 4 vCPUs (AMD EPYC).", "Our DFT code, r²SCAN single point with band energies, 2 runs (20 atoms, 20 k-points): 11 s (bands at 20 k-points) and 14 s (bands at 92 k-points) on 16 vCPUs (AMD EPYC).", "Our DFT code, HSE06 single point with band energies (20 atoms, 32 k-points, bands at 4 k-points): 3.8 min on 32 vCPUs (AMD EPYC).", "Our DFT code, r²SCAN single point with band energies (20 atoms, 48 k-points, bands at 4 k-points): 32 s on 4 vCPUs (AMD EPYC).", "Our DFT code, r²SCAN DFPT Γ-point phonons, permittivity and Born charges with their ground state (20 atoms, 60 k-points, further k-points of its own for the field's response): 3.5 min on 16 vCPUs (AMD EPYC).", "pydefect, finite-size charge corrections, 10 runs: 2 to 3 s each on 4 vCPUs, summing to 23 s.", "Its runs, timed or not, include those on the perfect crystal, and any on an element, but not those behind its hull of competing phases."]}}